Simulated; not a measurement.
{"formula": "Fr3Fe2Br8", "space_group": "Cm", "property": "orbital make-up of the electronic states", "method": {"name": "r²SCAN+U+rVV10 (U = 2.5 eV on Fe), with Löwdin's projections of the states", "program": "our DFT code", "known_error": "In our tests on eleven compounds of Cr to Ni, VASP's U, which acts on other orbitals than our DFT code's, gave the d states 1 to 9 points more of the valence edge, in one made the lowest empty state another band's, and moved the d states' centre up by up to 0.4 eV and the anion's p down by up to 0.6 in the five where those were compared, while another choice of orbitals often changes a share by 10 to 60% of itself."}, "notes": ["Our DFT code projects the states on free atoms' orbitals, made orthogonal by Löwdin's method, and our own script averages over energy, so counts and shares are approximate.", "A shell's centre is the mean energy of the middle 80% of its filled states, over all its element's atoms, and its marks are the means around their 10% and 90% points. Its count includes its share of the bonds, so a formally empty shell has one too.", "Energies are from the valence-band top, and states are counted down to −12 eV, or −17 for Br 4p. A shell may have gaps between its marks, so its centre is a mean and needn't be a level. Weight in a distant band can pull a mark far out, and the centre too.", "The U lowers the filled states of the shell that it acts on and raises the empty ones, so these figures depend on its size.", "The shares of the highest filled and the lowest empty state are means over any states that are degenerate with them. Those within 0.3 eV can differ, since a flatter band nearby can outweigh that state.", "The rest of the states lies in shells that aren't named, such as most elements' outer s, or in no orbital, as between the atoms. Most metals' empty p shells aren't projected on, so their neighbours' counts and shares take in part of that weight.", "These states are calculated without spin–orbit coupling, which would split Br 4p.", "The remaining notes are on the crystal's structure and ground state.", "Nearly all the compounds of Fr from which the hull is built are copies of like elements' compounds, so a missing competing phase is likelier than usual.", "In our tests on five chlorides and bromides, the gap in r²SCAN with a U was up to 1.5 eV too narrow.", "r²SCAN+U+rVV10 can choose the wrong magnetic order, or give one to a crystal that really has none.", "With a U, an order of the d orbitals can distort a crystal far more than it really does."], "caution": "The crystal's structure or ground state is in some doubt; see the notes after the results.", "values": {"filled_shells": {"Fe 3d": {"electrons_per_atom": 6.1, "centre_eV": -5.33, "lower_mark_eV": -7.8, "upper_mark_eV": -1.4}, "Br 4p": {"electrons_per_atom": 5.6, "centre_eV": -2.55, "lower_mark_eV": -4.3, "upper_mark_eV": -1.3}}, "shares_within_0.3_eV_of_the_valence_band_top_percent": {"Fe 3d": 72, "Br 4p": 27, "the rest": 2}, "shares_within_0.3_eV_of_the_conduction_band_bottom_percent": {"Fe 3d": 78, "Br 4p": 19, "the rest": 3}, "shares_of_the_highest_filled_state_percent": {"Fe 3d": 68, "Br 4p": 31, "the rest": 1}, "shares_of_the_lowest_empty_state_percent": {"Fe 3d": 76, "Br 4p": 20, "the rest": 4}, "other_spins_edge_below_the_valence_band_top_eV": 0.6, "other_spins_edge_above_the_conduction_band_bottom_eV": 2.9, "top_and_bottom_have_opposite_spins": false}, "structure": {"cell": {"a": 13.268, "b": 7.6, "c": 10.796, "beta": 113.15}, "sites": [["Fr", "2a", 0, 0, 0], ["Fr", "2a", 0.1832, 0, 0.5991], ["Fr", "2a", 0.4104, 0, 0.2486], ["Fe", "2a", 0.6187, 0, 0.844], ["Fe", "2a", 0.7951, 0, 0.3945], ["Br", "2a", 0.4686, 0, 0.9088], ["Br", "2a", 0.5627, 0, 0.6096], ["Br", "2a", 0.8986, 0, 0.6389], ["Br", "2a", 0.9298, 0, 0.2909], ["Br", "4b", 0.1758, 0.2463, 0.3025], ["Br", "4b", 0.2267, 0.2476, 0.9303]], "relaxed_in": "r²SCAN+U+rVV10 (U = 2.5 eV on Fe)", "starting_structure": "a guess, made by putting other elements into another crystal's structure, with its cell estimated from like compounds, by learned potentials and a fit to DFT's volumes"}, "ground_state": {"method": "r²SCAN+U+rVV10", "program": "our DFT code", "energy_above_hull_meV_per_atom": 41, "magnetic_order": "ferromagnetic", "kind_of_order_is_decided_in_this_method": false}, "notes_on_the_results": {"notes": ["The remaining notes are on the crystal's structure and ground state.", "The crystal's relaxation began in space group R-3m with 13 atoms in the primitive cell, and didn't keep that symmetry.", "The magnetic order is undecided, since the lowest states are too close to rank with confidence.", "The electrons with a U may settle in several states, and this is the lowest that a search found in this cell."]}, "run_times": {"this_property": ["Our DFT code, r²SCAN+U+rVV10 single point with density of states (13 atoms, 75 k-points, 486-point k-mesh for the density of states, spin-polarised): 3.7 min on 16 vCPUs (Intel Xeon)."]}}